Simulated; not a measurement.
{"title": "HCl breaking the Ge–Si back bond of (*Ge)(*Si)(*SiH)GeH, on Si₀.₅Ge₀.₅(100)-(2×1), with one H on each dimer atom, at site 5", "sort": "cleavage of a back bond", "process": "chemical etching, by neutral molecules or atoms in a vacuum, with no ions, light or solvent", "equation": "(*Ge)(*Si)(*SiH)GeH + HCl(g) → (*Ge)(*SiH)GeHCl + *SiH", "notation": "A star marks an atom that is bound to the rest of the solid, a dot a dangling bond, and (g) one molecule or atom in the gas.", "surface": "Si₀.₅Ge₀.₅(100)-(2×1), with one H on each dimer atom.", "molecules": ["HCl, hydrogen chloride"], "series": [{"series": "A molecule breaks one of a surface atom's bonds (the proton's relay: none; the surface: Si₀.₅Ge₀.₅(100)-(2×1), with one H on each dimer atom; the site: 5; the bond: to *Si (a back bond); the atom's end groups: H; the atom's bonds to the solid: 3)", "what_changes": "the etchant", "here": "HCl"}, {"series": "A molecule breaks one of a surface atom's bonds (the etchant: HCl; the proton's relay: none; the surface: Si₀.₅Ge₀.₅(100)-(2×1), with one H on each dimer atom; the site: 5; the atom's end groups: H; the atom's bonds to the solid: 3; the kind of bond: one to the solid)", "what_changes": "the bond", "here": "to *Si (a back bond)"}, {"series": "A molecule breaks one of a surface atom's bonds (the etchant: HCl; the proton's relay: none; the atom's end groups: H; the atom's bonds to the solid: 3; the kind of bond: one to the solid)", "what_changes": "the surface and its site, and where an atom has unlike bonds the one that breaks", "here": "Si₀.₅Ge₀.₅(100)-(2×1), with one H on each dimer atom; site 5; (*Ge)(*Si)(*SiH)GeH; bond to *Si (a back bond)"}], "method": {"slab": "The slab was cut from the bulk crystal, with 7 atomic layers and an H-capped back. The lowest 2 layers and their H are held. For this record DFT relaxed all but the 32 held atoms of the slab's 80 (Ge₂₈Si₂₈H₂₄), in a periodic cell of 11.07 by 11.07 Å at 90° (1.22 nm²) that is 25 Å high. The cell's sides and the held atoms' places were set beforehand, with our DFT code, another plane-wave PAW code.", "dft": "Plane-wave PAW DFT in VASP 6.6.1, with a cutoff of 500 eV, a 2×2 mesh of k-points shifted from Γ by 0.5 and 0.5 of a step, Gaussian smearing of 0.01 eV and a dipole correction. Each gas is one molecule in a box, at the same cutoff. The PAW datasets are VASP's Cl_h, Ge_GW, Ge_d, H_GW and Si, whose projectors are applied in real space on slabs. Of an element's two, the one with the d shell as valence is for its atoms in the bonds that the search named, those that leave, those bound to N, O or F before the step, and a gas's. Structures were converged on r²SCAN+rVV10's own forces, to 0.03 eV/Å unless a doubt says otherwise, by our optimiser, in which a learned potential only chooses the next point. A few later relaxations took BFGS steps instead. Each energy is then a single point from a fresh start, with its total moment held at a whole number. Where a closed shell on a slab had orbitals that polarise easily, or a narrow gap, a start with opposed moments was tried too, and a triplet if that won, if the gap was narrow or, in r²SCAN+rVV10, if one atom had filled and empty levels close together. A molecule with a small gap was tried at other total moments. Other methods began from r²SCAN+rVV10's moments, and on a slab kept an open shell's total. The lowest state is given, and that search can miss a lower one. The values in HSE06-D3(BJ), rev-vdW-DF2 and RPBE are such single points on r²SCAN+rVV10's structures, and not those methods' own minima or saddles. RPBE has no dispersion term, so can put a state that dispersion binds, as it does a large adsorbed molecule, far too high. The values on a finer k-mesh are single points on the same structures. Short launches in RPBE start each run, seed its spins, and print the charges of r²SCAN+rVV10's orbitals, which they then hold still. Their energies and forces, of which VASP can warn, aren't used. HSE06's exact exchange is on VASP's coarser grid (PRECFOCK = Fast), which by an estimate puts about 1% of such cases off by 0.02 to 0.05 eV, or over 10% of a small value.", "search": "Paths were searched with the potential PET-MAD (PET-MAD-S 1.6, learned from r²SCAN without spin), with D3(BJ) added. From 1 choice of reacting atoms it relaxed 240 poses with the bonds half made, tried to climb from 4 of them to saddles, and drove the bonds from 78 other starts, and found 0 paths. One of the lowest paths was then tried in DFT. A path, or another reaction altogether, may exist. Beside those counts, a second search from 22 new starts, with another learned potential, offered DFT one further path.", "zero_point_terms": "They are harmonic, from the vibrations of 12 atoms at and around the reacting bonds, with all the others held. DFT's are from central differences of 0.03 Å, which soften the turning of an X–H, so that a free H₂'s or HF's reads up to about 200i cm⁻¹. "}, "known_errors": ["Where 17 saddles from the same search were set against experiments, mostly for small molecules on silicon and metals, r²SCAN+rVV10's energy from the gas was off by 0.38 eV on average (70% of their mean size), and too low in 16. Against seven measured activation energies of eliminations from silanes, halodisilanes and germanes in the gas, r²SCAN+rVV10 with zero-point terms was off by 0.18 eV on average (8%), and missed our mark on the changes between like reactions (0.28 eV off, or about 100% of their mean size). On those molecules ωB97M-V (7%) and CCSD(T) (5%) met our marks. The highest step of one atom's removal didn't predict the measured activation energies of eight whole etches of Si and SiO₂, and missed our mark. Three of those, all by halogens or their atoms, had a stage for which no path to a stable product was found, and the other five were off by 0.8 eV on average (about 80%). These checks, and any counts of repeated searches, are from calculations in our DFT code, another code. The quickest 26 of 28 steps that were searched afresh in both codes had the same sort of outcome, though in one a search found only a part of the path. Their r²SCAN+rVV10 barriers and other energies differed by a mean 0.018 eV (under 2%), and by at most 0.05 eV but for two reaction energies (0.13 and 0.28 eV), whose searches probably found different products. The other 2 weren't compared.", "In a random 44 steps with a whole barrier, a harder search from another seed moved that by a mean 0.04 eV (3%), and lowered no highest saddle by over 0.05 eV, but in two it found only a barrier 0.3 or 0.5 eV (5 or 48%) higher. Of eight with a partial or stray path, it lowered one by 1.05 eV (75% of those barriers' mean). Of 11 with no barrier, it gave a saddle in one. ", "Energies are electronic ones, extrapolated to no smearing, with no zero-point, thermal or entropy terms and no spin–orbit coupling. They hold for this slab and coverage, and the slab's size wasn't varied for this case."], "doubts": ["The alloy is one random arrangement, with each layer half Ge and every dimer Si–Ge, whereas Ge gathers at a real face."], "reacting_bonds": {"mechanism_searched": "The reacting Ge atom gains Cl, and the Si atom from which it parts gains H.", "where_the_product's_search_began": "directly", "bonds_to_form": ["Ge54–Cl81", "Si43–H82"], "bonds_to_break": ["Cl81–H82", "Ge54–Si43"]}, "outcome": "No path for this step was found, so the barrier is unknown. The search ended thus: “A fragment took another site first.” The product is the lowest that a separate search with the potential found, relaxed by DFT. That was the first search's, and a lower one was then found.", "values": [{"quantity": "barrier", "definition": "No path was found.", "eV": null}, {"quantity": "adsorption energy", "definition": "The energy of the adsorbed complex less that of the reactants apart. It's negative where the gas binds, before it reacts. Only places near the reacting sites were searched.", "eV": {"r²SCAN+rVV10": -0.17, "HSE06-D3(BJ)": -0.22, "rev-vdW-DF2": -0.18, "RPBE": 0.13, "r²SCAN+rVV10 on a finer k-mesh": -0.17}, "agreement": "The slab's 3 methods with dispersion agree on the sign, and span 0.05 eV, or 29% of r²SCAN+rVV10's value. RPBE, without dispersion, has the opposite sign to r²SCAN+rVV10.", "zero_point_term_to_add_eV": {"r²SCAN+rVV10": 0.03}}, {"quantity": "reaction energy", "definition": "The energy of the surface after the step less that of the reactants apart. It's negative where the step releases energy.", "eV": {"r²SCAN+rVV10": 0.02, "HSE06-D3(BJ)": 0.05, "rev-vdW-DF2": 0.0, "RPBE": 0.41, "r²SCAN+rVV10 on a finer k-mesh": 0.02}, "agreement": "The slab's 3 methods with dispersion span 0.05 eV.", "zero_point_term_to_add_eV": {"r²SCAN+rVV10": 0.06}}, {"quantity": "reaction energy to the lowest product found", "definition": "The same equation's energy, to the lowest product found, which was built from another form of it by exchanging the places of unlike groups on one or two atoms, and relaxed by DFT. No path to that product was calculated. This case's series take this value. Its route or site: directly. In it Si43 is bonded to H82, Si51, Si35 and Si34; Ge54 is bonded to H78, Cl81, Si55 and Ge46; Cl81 is bonded to Ge54; H82 is bonded to Si43.", "eV": {"r²SCAN+rVV10": -0.1, "HSE06-D3(BJ)": -0.05, "rev-vdW-DF2": -0.13, "RPBE": 0.3, "r²SCAN+rVV10 on a finer k-mesh": -0.1}, "agreement": "The slab's 3 methods with dispersion agree on the sign, and span 0.08 eV. RPBE, without dispersion, has the opposite sign to r²SCAN+rVV10."}], "states": {"about": "All of these are r²SCAN+rVV10's, unless a key names another method. An atom's number is its place in the cell, and a bonded neighbour is any atom within about 1.3 times the sum of the covalent radii, which at a saddle can be a mere contact. Energies count from the surface before the step, with any arriving gas far away. Stiff vibrations are the harmonic ones above 1300 cm⁻¹, of the atoms around the reacting bonds alone. A slab's gap and edges are those of the whole thin slab at its k-points, surface states and underside included, so they aren't the material's own. Those points omit Γ, so they can overstate even the slab's gap, and serve only to compare states. Where a molecule has no bound empty level, its LUMO is a state of its box. The dipole is the whole cell's, and is positive where its positive end is on top. Bader's charges are left out where their basins were doubtful, and on a slab with covalent bonds between like atoms, where their signs can mislead. Hirshfeld's are on another scale, and are usually several times smaller. ", "in_order": [{"state": "the surface before the step", "is": "a minimum", "lengths_Å": {"Ge54–Si43": 2.4}, "stiff_vibrations_per_cm": [2058, 2154, 2158], "bonded_neighbours_Å": {"Si43": "Si51 2.34, Si35 2.36, Si34 2.39, Ge54 2.40", "Ge54": "H78 1.54, Si43 2.40, Si55 2.46, Ge46 2.44"}, "hirshfeld_charges_e": {"Si43": 0.0, "Ge54": 0.06}, "gap_eV": {"r²SCAN+rVV10": 1.68, "HSE06-D3(BJ)": 2.07}, "band_edges_from_the_vacuum_eV": {"r²SCAN+rVV10": {"highest_filled": -5.06, "lowest_empty": -3.38}, "HSE06-D3(BJ)": {"highest_filled": -5.26, "lowest_empty": -3.19}}, "dipole_e_Å": 0.01}, {"state": "the arriving gas", "is": "a molecule of HCl", "lengths_Å": {"Cl81–H82": 1.28}, "stiff_vibrations_per_cm": [2979], "bonded_neighbours_Å": {"Cl81": "H82 1.28", "H82": "Cl81 1.28"}, "hirshfeld_charges_e": {"Cl81": -0.11, "H82": 0.11}, "homo_lumo_gap_eV": {"r²SCAN+rVV10": 7.79, "HSE06-D3(BJ)": 8.3}}, {"state": "the adsorbed complex", "is": "a minimum off the path, the lowest that was found with the gas whole, which may lie at another site", "energy_eV": -0.17, "lengths_Å": {"Cl81–H82": 1.29, "H82–H78": 1.77, "H82–Ge54": 2.93}, "stiff_vibrations_per_cm": [1962, 2157, 2184, 2756], "bonded_neighbours_Å": {"Ge54": "H78 1.55, Si43 2.40, Si55 2.45, Ge46 2.44", "H78": "Ge54 1.55", "Cl81": "H82 1.29", "H82": "Cl81 1.29"}, "hirshfeld_charges_e": {"Ge54": 0.06, "H78": -0.06, "Cl81": -0.06, "H82": 0.08}, "gap_eV": {"r²SCAN+rVV10": 1.69, "HSE06-D3(BJ)": 2.07}, "dipole_e_Å": -0.09}, {"state": "the surface after the step", "is": "a minimum", "energy_eV": 0.02, "lengths_Å": {"Ge54–Cl81": 2.19, "Si43–H82": 1.48, "Cl81–H82": 2.71, "Ge54–Si43": 3.73}, "stiff_vibrations_per_cm": [2018, 2151, 2189, 2215], "bonded_neighbours_Å": {"Si43": "H82 1.48, Si51 2.34, Si34 2.35, Si35 2.35", "Ge54": "H78 1.55, Cl81 2.19, Si55 2.43, Ge46 2.51", "Cl81": "Ge54 2.19", "H82": "Si43 1.48"}, "hirshfeld_charges_e": {"Si43": 0.04, "Ge54": 0.17, "Cl81": -0.14, "H82": -0.09}, "gap_eV": {"r²SCAN+rVV10": 1.76, "HSE06-D3(BJ)": 2.16}, "band_edges_from_the_vacuum_eV": {"r²SCAN+rVV10": {"highest_filled": -5.39, "lowest_empty": -3.63}, "HSE06-D3(BJ)": {"highest_filled": -5.6, "lowest_empty": -3.44}}, "dipole_e_Å": -0.21}]}, "structures": {"about": "Positions in Å of the reacting groups and the atoms that hold them, with the vacuum along +z. The minima and saddles are r²SCAN+rVV10's. The slab is periodic in its plane, so two bonded atoms may be printed a cell apart.", "the surface before the step": "Si34 5.54 8.31 12.65; Si35 2.77 11.06 12.37; Si43 4.08 9.78 13.85; Ge46 1.29 6.99 13.94; Si51 4.99 11.52 15.12; Ge54 2.27 8.88 15.13; Si55 0.51 10.59 15.08; H78 2.67 8.54 16.58", "the surface after the step": "Si34 5.61 8.31 12.56; Si35 2.76 11.03 12.37; Si43 4.20 9.77 13.74; Ge46 1.22 6.99 14.07; Si51 5.00 11.48 15.13; Ge54 1.35 8.70 15.90; Si55 0.27 10.75 15.15; H78 0.34 8.15 16.94; Cl81 3.11 8.93 17.17; H82 3.33 8.82 14.47"}, "run_times": ["search for the step's paths with the learned potential PET-MAD and D3(BJ), 2 runs (82 atoms): 1,339 to 3,880 s each on 16 vCPUs (Intel Xeon).", "starts for a second search with the learned potential PET-MAD and D3(BJ), 2 runs (82 atoms): 163 to 258 s each on 8 vCPUs (AMD EPYC, Intel Xeon).", "searches for saddles and their ends with a learned potential, and not DFT, 2 runs (82 atoms): 19 to 49 s each on one shared H100.", "r²SCAN+rVV10 relaxation in VASP, with the learned potential PET-MAD choosing the steps, 6 runs (80 to 82 atoms): 278 to 543 s each on 32 vCPUs (AMD EPYC).", "r²SCAN+rVV10 single point in VASP, after a rough start in RPBE, 12 runs (80 to 82 atoms): 232 to 581 s each on 32 vCPUs (AMD EPYC, Intel Xeon).", "r²SCAN+rVV10 relaxation of a molecule in VASP, with the learned potential PET-MAD choosing the steps (2 atoms): 57 s on 8 vCPUs (AMD EPYC).", "r²SCAN+rVV10 single point of a molecule in VASP, after a rough start in RPBE, 2 runs (2 atoms): 37 to 91 s each on 8 vCPUs (AMD EPYC).", "r²SCAN+rVV10 search for saddles and their ends in VASP, with the learned potential PET-MAD choosing the steps, 2 runs (82 atoms): 5,515 to 14,683 s each on 32 vCPUs (AMD EPYC).", "search for the lowest product with the learned potential PET-MAD and D3(BJ) (82 atoms): 126 s on 16 vCPUs (AMD EPYC).", "r²SCAN+rVV10 relaxation in VASP, by BFGS steps (82 atoms): 1,866 s on 32 vCPUs (Intel Xeon).", "rev-vdW-DF2 single point in VASP, after a rough start in RPBE, 5 runs (80 to 82 atoms): 304 to 450 s each on 16 vCPUs (AMD EPYC, Intel Xeon).", "RPBE single point in VASP, after a rough start in RPBE, 5 runs (80 to 82 atoms): 142 to 290 s each on 16 vCPUs (AMD EPYC, Intel Xeon).", "HSE06-D3(BJ) single point in VASP, after a rough start in RPBE, 5 runs (80 to 82 atoms): 1,075 to 2,637 s each on 32 vCPUs (AMD EPYC, Intel Xeon).", "rev-vdW-DF2 single point of a molecule in VASP, after a rough start in RPBE (2 atoms): 48 s on 8 vCPUs (AMD EPYC).", "RPBE single point of a molecule in VASP, after a rough start in RPBE (2 atoms): 26 s on 8 vCPUs (AMD EPYC).", "HSE06-D3(BJ) single point of a molecule in VASP, after a rough start in RPBE (2 atoms): 37 s on 8 vCPUs (AMD EPYC).", "r²SCAN+rVV10 force constants by finite differences in VASP, 4 runs (80 to 82 atoms): 3,546 to 8,038 s each on 32 vCPUs (AMD EPYC).", "r²SCAN+rVV10 force constants by finite differences in VASP (2 atoms): 359 s on 8 vCPUs (AMD EPYC).", "single points on a second search's paths with the learned potential PET-MAD and D3(BJ) (82 atoms): 24 s on 4 vCPUs (Intel Xeon)."]}